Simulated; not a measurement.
{"fragment": "Al(N(CH3)2)3", "formula": "AlC6H18N3", "covered_by": "F*, 22 in the cell, or 12.4 a nm²", "face": "RhAl(110)", "about": "Part of a network of reactions for the thermal atomic layer deposition of RhAl on itself. The slab was cut from the crystal at rev-vdW-DF2's lattice (a = 2.990 Å), and is 6.4 Å thick, with its lowest 50% of atoms held and Al and Rh outermost. In rev-vdW-DF2 it had the lowest surface energy of 8 endings of 5 low-index faces that aren't polar, each in its smallest cell, at chemical potentials midway between those of the film's equilibria with its two neighbouring solids. In rev-vdW-DF2's tests of this slab with Cl, CO and an adatom, a finer k-mesh than the energies' moved an energy of adsorption by up to 0.04 eV (2.3%), a wider cell (where the site was the same) by 0.009 eV (0.5%), and more held layers by 0.06 eV (3.7%), where the percentages are of those energies' mean size.", "method": "Plane-wave PAW DFT in our DFT code. rev-vdW-DF2 made the structures and vibrations, from starts that learned potentials proposed, and r²SCAN+rVV10, optB88-vdW and RPBE are single points on those structures. optB88-vdW is close kin to rev-vdW-DF2, so their agreement shows little. RPBE has no dispersion, so it binds large fragments too weakly, to the slab and to each other. A star marks what is adsorbed. Energies are electronic, with no zero-point energy unless they say so. PET-MAD ran with D3 dispersion. The slab is Al56Rh56, with its lowest 56 atoms held, in a cell of 1.77 nm² by 27.5 Å, with a dipole correction. Its k-mesh is 2×2 shifted for structures and 2×2 shifted for energies, which are extrapolated from a Gaussian smearing of 0.2 eV. Each energy had a search for lower electronic states. rev-vdW-DF2's also tested for a magnet, and the other methods have spin only where it found one. In a bond or a structure the slab's atoms are marked (s) and the layer's (l), and z is from the slab's highest atom under the layer alone. Atoms count as bonded within 1.22 times the sum of their covalent radii plus 0.1 Å, and hollows of different stacking aren't told apart. Wavenumbers are with the slab held still, so by the reduced mass the stretch of a bond to one of its atoms is too low, by up to about half where that atom is much the lighter. The layer is held still too, so the stretch of a heavy atom's bond to one of its light atoms can be several times too low. The layer's copies are spectators, and whatever the equation names is added to them. Every structure has that same count, which stay whole on the slab but are arranged anew, and its energy is taken against the layer alone, as its own search arranged it, which needn't be the lowest way. What is added can squeeze the spectators into the rest of a small cell, which can cost more than on a wide face at this coverage. Only a metal atom that is added, bare or in a complex, may bond to spectators, and not if one of its ligands is their like. Any other bond to one counts as another species, and so as another step. Whether such a layer would form, or last at a process's temperature, isn't tested here.", "the_layer_alone_in_rev-vdW-DF2": {"copies_by_their_bonds": {"F to 2 Al": 10, "F to 1 Al": 6, "F to 1 Al and 1 Rh": 4, "F to 2 Al and 1 Rh": 2}, "it_rebuilds_the_face": "It moves atoms of the slab by up to about 1.8 Å."}, "known_errors": ["Against 9 binding energies of H, O and small molecules on Ru, Rh and Ir, derived from measurements, the mean absolute error was 0.33 eV (29% of the mean size) in rev-vdW-DF2, 0.49 (43%) in r²SCAN+rVV10, 0.33 (29%) in optB88-vdW and 0.29 (25%) in RPBE. In rev-vdW-DF2, all of them were too strong. RPBE's error is mostly that of NH₃ and two alkanes, which it binds too weakly or not at all. In rev-vdW-DF2, 7 differences between them of over 0.2 eV (0.61 on average) were 25% off, and 100% had the right sign. So rev-vdW-DF2 missed our pass mark (0.2 eV and 25%, with differences under 50% off and 85% right in sign). Trends between faces are barely tested. No measured case had a halogen, a precursor or a large ligand, or was on Mo or a compound.", "In all 26 whole reactions that were checked against tabulated enthalpies (of metal halides, carbonyls and RuO₄), all four methods put the way from the gaseous precursor to the film too far uphill, by a mean 1.6 to 1.9 eV a molecule (47% to 57% of the mean size). Their spread doesn't show this error, and how it's shared among the steps is unknown.", "That check is of clean faces. Among spectators only two values were checked, water's binding among O on Ru and CO's barrier to burning among O on Rh (with 0.44 of a layer, against the measured 0.5), and the mean absolute error was 0.18 eV (20% of the mean size) in rev-vdW-DF2, 0.33 (37%) in r²SCAN+rVV10, 0.18 (21%) in optB88-vdW and 0.27 (30%) in RPBE. These are too few for a pass.", "A lower arrangement may exist. A fragment that is no step's reactant has seldom had such a start.", "Of 161 random states and tops on covered faces, a search twice as long from another seed found one lower by over 0.1 eV for 29 (18%), by 1.12 eV at most, and only a higher one for 25. It found one for 1 of the 2 that had none.", "In 14 random cases with no spin in the narrower cells, VASP's r²SCAN+rVV10 gave the saddles' heights over their two ends within 0.008 eV of this program's on average (1.0% of their mean size), and 0.04 eV at worst."], "search": "The learned potential PET-MAD relaxed 56 starts, and then 72 changes to the lowest. The starts brought the free molecule down onto the layer or into a hole in it, or took its poses from the clean face, so a lower form may lie behind a barrier. Some were set aside, as one of the slab's atoms left its site (7 starts). Another learned potential relaxed the lowest again. DFT relaxed 5 of the proposed structures.", "reaction": "Al(N(CH3)2)3(g) → Al(N(CH3)2)3*", "its_energy_eV": {"covered": {"rev-vdW-DF2": -2.59, "r²SCAN+rVV10": -2.95, "optB88-vdW": -3.34, "RPBE": -0.37, "range": "2.97 eV, 128% of their mean size (0.75 eV without RPBE)", "signs": "agree"}, "clean": {"rev-vdW-DF2": -2.69, "r²SCAN+rVV10": -2.9, "optB88-vdW": -2.85, "RPBE": -0.83}}, "rise_from_the_clean_face_eV": {"rev-vdW-DF2": 0.1, "r²SCAN+rVV10": -0.05, "optB88-vdW": -0.49, "RPBE": 0.46, "range": "0.95 eV, 345% of their mean size (0.59 eV without RPBE)", "signs": "differ"}, "entrance": "PET-MAD pressed the molecule through the layer onto the slab and lifted it off in several ways, and DFT relaxed only the highest point of the lowest one or two, with the height of its centre held and springs that keep its bonds from stretching far, which can raise it. A point whose layer then moved by over 0.8 Å is passed over, so the easiest way in may be lower. It lay 2.8 Å from the slab, and at -1.39 eV against the free molecule in rev-vdW-DF2. So no clear barrier over the gas was seen, but the potential may hide one further in. In rev-vdW-DF2 it takes 2.2 eV/Å to hold it there, so it's on a steep slope, and the top lies elsewhere. The layer moved by up to 0.7 Å in that relaxation, so a point further in may lie higher.", "in_rev-vdW-DF2": {"bonded": "N to 1 Al (×2); Al to a spectator's F", "bonded_on_the_clean_face": "Al to 2 Al and 1 Rh; N to 1 Al (×2)", "bonds_to_the_slab_Å": {"N6–Al(s)": [2.04], "N15–Al(s)": [2.04]}, "own_bonds_Å": {"Al1–N6": 1.92, "C2–N6": 1.5, "N6–C7": 1.5, "Al1–N15": 1.93, "C11–N15": 1.5, "N15–C16": 1.5, "Al1–N24": 1.8, "C20–N24": 1.45, "N24–C25": 1.46}, "bader_charge_e": 0.16, "bader_charges_e": {"Al1": 2.46, "C2": 0.24, "N6": -1.51, "C7": 0.24, "C11": 0.25, "N15": -1.49, "C16": 0.25, "C20": 0.35, "N24": -1.39, "C25": 0.35}, "work_function_eV": {"the_layer_alone": 6.64, "with_it": 5.05}, "to_the_nearest_spectators_Å": ["Al1–F(l) 1.79", "H4–F(l) 2.10", "H8–F(l) 2.16"], "structure_Å": "Al1 0.00 0.00 2.00; C2 -2.71 -0.49 1.67; H3 -3.69 -0.23 1.25; H4 -2.47 -1.54 1.44; H5 -2.77 -0.37 2.76; N6 -1.65 0.42 1.11; C7 -2.04 1.81 1.51; H8 -3.09 1.99 1.26; H9 -1.43 2.56 0.98; H10 -1.92 1.97 2.59; C11 1.17 2.47 2.54; H12 1.21 2.04 3.56; H13 2.03 3.16 2.45; H14 0.26 3.06 2.41; N15 1.28 1.37 1.53; C16 2.65 0.77 1.75; H17 3.43 1.51 1.53; H18 2.80 -0.10 1.11; H19 2.75 0.46 2.80; C20 -0.68 0.45 4.77; H21 -0.01 0.56 5.65; H22 -1.64 0.03 5.16; H23 -0.90 1.47 4.40; N24 -0.09 -0.39 3.75; C25 0.21 -1.71 4.28; H26 0.92 -1.64 5.13; H27 -0.70 -2.22 4.66; H28 0.67 -2.36 3.52; Al(s) -1.50 0.34 -0.91; Al(s) 1.16 1.96 -0.41; F(l) 0.59 -1.53 1.28; F(l) -1.43 -3.06 0.46; F(l) -4.17 2.87 -0.39"}, "notes": ["Al(N(CH3)2)3* is bound differently on the clean face (Al to 2 Al and 1 Rh; N to 1 Al (×2)), so the two faces' values are of unlike states."], "doubts": ["Some of these results are doubtful; see the notes after them."], "notes_on_the_results": {"doubts": ["Al(N(CH3)2)3*, with the layer, moves an atom of the slab by about 2.29 Å, so it doesn't simply lie on the face as that was cut.", "In rev-vdW-DF2 1 of 5 starts of Al(N(CH3)2)3* didn't stay as they were. The lowest of those moved an atom of the surface by 2.8 Å, 0.19 eV above the given state."]}, "run_times": ["a search for a fragment's layers with the learned potential PET-MAD (148 atoms): 5,250 s on 16 vCPUs (AMD EPYC).", "anneals by molecular dynamics, and relaxations with a learned potential, and not DFT (134 atoms): 116 s on one shared H100.", "relaxations with a learned potential, and not DFT, 2 runs (134 to 162 atoms): 2 to 12 s each on one shared H100.", "rev-vdW-DF2 relaxation of a slab in our DFT code, 13 runs (134 to 162 atoms): 176 to 710 s each on 16 vCPUs (AMD EPYC, Intel Xeon).", "rev-vdW-DF2 single point on a slab in our DFT code, with a search for lower electronic states, 7 runs (134 to 162 atoms): 42 to 529 s each on 16 vCPUs (AMD EPYC, Intel Xeon).", "a search for a fragment's poses with the learned potential PET-MAD (140 atoms): 3,825 s on 16 vCPUs (AMD EPYC).", "a search for a fragment's poses among spectators with the learned potential PET-MAD, 2 runs (162 atoms): 2,039 to 3,539 s each on 16 vCPUs (AMD EPYC).", "r²SCAN+rVV10 single point on a slab in our DFT code, with a search for lower electronic states, 4 runs (134 to 162 atoms): 187 to 491 s each on 16 vCPUs (AMD EPYC, Intel Xeon).", "optB88-vdW single point on a slab in our DFT code, with a search for lower electronic states, 4 runs (134 to 162 atoms): 46 to 174 s each on 16 vCPUs (AMD EPYC, Intel Xeon).", "RPBE single point on a slab in our DFT code, with a search for lower electronic states, 4 runs (134 to 162 atoms): 50 to 113 s each on 16 vCPUs (AMD EPYC, Intel Xeon).", "rev-vdW-DF2 force constants of an adsorbate by finite differences in our DFT code, 5 runs (162 atoms): 1,030 to 2,420 s each on 16 vCPUs (AMD EPYC, Intel Xeon).", "rev-vdW-DF2 relaxation with a molecule's height held in our DFT code, with the learned potential PET-MAD choosing the steps, 2 runs (162 atoms): 368 to 373 s each on 16 vCPUs (AMD EPYC)."]}